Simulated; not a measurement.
{"formula": "Ba8Sr", "space_group": "Cmcm", "property": "Bader charges", "method": {"name": "r²SCAN, with Bader's analysis of the density", "program": "our DFT code", "known_error": "In our tests on over 100 crystals, our DFT code's and VASP's mean charges of an element differed by 0.01 e in the median, and by about 0.3 e at most, in perchlorates, where our DFT code's match a calculation with all the electrons."}, "notes": ["A Bader charge is not an oxidation state: in a salt it's usually smaller, and in an alloy it also counts how the atoms share the space.", "Our own script averages the atoms' charges, and gives any maximum of the density on a bond between two like atoms of a non-metal or metalloid to those atoms.", "Electrons between the atoms, as in an electride, count as an atom's unless the density has a maximum there."], "caution": "Some of these results are doubtful; see the notes after them.", "structure": {"cell": {"a": 13.741, "b": 7.932, "c": 21.743}, "sites": [["Ba", "8f", 0, 0.1644, 0.0842], ["Ba", "8g", 0.1668, 0.3332, 0.25], ["Ba", "16h", 0.1654, 0.3319, 0.5837], ["Sr", "4c", 0, 0.8328, 0.25]], "relaxed_in": "r²SCAN", "starting_structure": "a calculated one from the Alexandria database"}, "values": {"mean_charges_e": {"Ba": null, "Sr": -0.78}, "mean_basin_volumes_Å3": {"Ba": 61.0, "Sr": 82.0}, "electrons_outside_the_atoms_per_formula_unit": null}, "ground_state": {"method": "r²SCAN", "program": "our DFT code", "energy_above_hull_meV_per_atom": 0, "magnetic_order": "ferromagnetic", "kind_of_order_is_decided_in_this_method": false}, "notes_on_the_results": {"notes": ["The density has maxima away from the nuclei, whose 0.86 electrons per formula unit belong to no atom.", "Some are so faint that a small change of the density could remove them. Ba has +0.20 e with them and about +0.10 without, so its charge is not settled.", "The basins leave out 4% of the cell, where the density is under 0.001 electrons per bohr³ or belongs to no atom.", "The remaining notes are on the crystal's structure and ground state.", "The crystal's relaxation began in space group I4/mmm with 9 atoms in the primitive cell, and didn't keep that symmetry.", "The magnetic order is undecided, since a rougher run with opposed spins, which are slight within the atomic spheres, ended near or below parallel spins and wasn't followed up. DFT often gives a metal weak moments that the real one lacks, so this one's may not be real."]}, "run_times": {"this_property": ["Our DFT code, r²SCAN single point with Bader charges, with its SCF unconverged (36 atoms, 48 k-points, spin-polarised): 36 min on 16 vCPUs (AMD EPYC).", "Our DFT code, r²SCAN single point with Bader charges (36 atoms, 48 k-points, spin-polarised): 33 min on 32 vCPUs (Intel Xeon).", "Together these used 27 vCPU-hours."]}}